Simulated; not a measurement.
{"formula": "VFeRhPt", "space_group": "Pmmm", "property": "magnetic moments under pressure", "method": {"name": "r²SCAN, from cells of slightly less and more volume with the shape and atoms relaxed, at 0 K", "program": "dft", "known_error": "In our tests of r²SCAN on three strongly magnetic metals, the net moment's fall with pressure was within 12% of the measured one in two of them, but three times too small in YFe₂, and in 29 crystals whose d ln m/d ln V was 1 or more, another meta-GGA found no magnetic order in half, and typically differed by a factor of two in the rest."}, "notes": ["The values leave out spin–orbit coupling.", "The remaining notes are on the crystal's structure and ground state.", "r²SCAN can give a metal moments that are too large, or that the real one lacks, and can choose the wrong order."], "structure": {"cell": {"a": 3.689, "b": 3.816, "c": 3.885}, "sites": [["V", "1a", 0, 0, 0], ["Fe", "1g", 0, 0.5, 0.5], ["Rh", "1f", 0.5, 0.5, 0], ["Pt", "1d", 0.5, 0, 0.5]], "relaxed_in": "r²SCAN", "starting_structure": "a calculated one from the Alexandria database"}, "values": {"log_moment_slope_with_log_volume": 1.14, "hydrostatic_bulk_modulus_GPa": 216}, "ground_state": {"method": "r²SCAN", "program": "dft", "energy_above_hull_meV_per_atom": 0, "magnetic_order": "ferrimagnetic"}, "notes_on_the_results": {"notes": ["With 2% less and more volume (steps of 0.02 in ln V), and the shape and atoms relaxed, in the same magnetic order, the pressure changes by +4.53 and −4.11 GPa, which is a bulk modulus of 216 GPa. Each 1% of volume changes a by 0.30%, b by 0.35% and c by 0.35%.", "The integral of the spin density's size, which is 1.46 μB per atom, changes by −2.31% when squeezed and by +2.27% when stretched, so d ln m/d ln V is 1.14. The net moment changes by +0.005 and −0.006 μB per formula unit."]}, "run_times": {"this_property": ["r²SCAN relaxation in a fixed cell, 6 runs (4 atoms, 3,744 k-points, spin-polarised, 1 step): 14 to 22 s each on 16 vCPUs (AMD EPYC), summing to 1.8 min."]}}